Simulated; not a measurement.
{"formula": "MgInAlTe4", "space_group": "I-4", "property": "point defect", "of": {"defect": "Mg on In's site"}, "method": {"name": "r²SCAN+rVV10 supercell at one k-point, searched from several starting structures in PBEsol, corrected for its size, and set against HSE06's band edges", "program": "VASP 6.6.1, with our DFT code for the band edges and the permittivity, and pydefect 0.10.1 for the correction", "known_error": "This sort of defect wasn't checked systematically, but donors' levels deeper than 0.1 eV were 0.4 eV from measured ones on average, and anion vacancies' 0.6 eV, and localised holes were up to 0.8 eV too deep; formation energies were 0.5 eV off for Schottky and Frenkel pairs, nearly all in halides, and a like calculation of neutral oxygen vacancies was 0.8 eV off."}, "notes": ["Charges from +1 to −1 were calculated, in a supercell of 56 atoms whose images lie 12.4 Å apart. There, at one mean-value k-point, away from Γ, VASP relaxed eight defect structures with PBEsol, and then, with r²SCAN+rVV10, the best at each charge that the defect held. A relaxation stops, often at its first step in the second functional, once it is predicted to gain under 4 meV more in the first or 8 meV in the second, and that gain is counted. One that runs out of steps may have up to 50 meV left. The size correction (after Kumagai and Oba) uses a static permittivity of 9.2 to 10.1 by axis.", "Only the nearest neighbours are listed, so longer bonds may be left out.", "The remaining notes are on the crystal's structure and ground state.", "The gap in r²SCAN+rVV10 is typically 20 to 30% too narrow, by our tests.", "With spin–orbit coupling a gap in r²SCAN+rVV10 is usually too narrow, so it needn't be nearer the real one than the gap without."], "structure": {"cell": {"a": 6.198, "c": 12.212}, "sites": [["Mg", "2a", 0, 0, 0], ["In", "2c", 0, 0.5, 0.25], ["Al", "2b", 0, 0, 0.5], ["Te", "8g", 0.2144, 0.2608, 0.6303]], "relaxed_in": "r²SCAN+rVV10", "starting_structure": "a calculated one, made by putting other elements into a structure from the Materials Project or the Crystallography Open Database and relaxing it with the learned potential PET-OMat"}, "values": {"host_band_gap_eV": 2.18, "stable_charges": [0, -1], "further_charges_may_be_stable": true, "transition_levels": [{"charges": "0/-1", "above_valence_band_eV": 0.46, "below_conduction_band_eV": 1.72, "kind": "hole localised at the defect"}], "formation_energy_with_fermi_level_at_valence_band_top_eV": {"0": 0.95, "-1": 1.41}, "formation_energy_with_fermi_level_in_mid_gap_eV": 0.32, "growth_for_these_energies": {"favours_the_defect": "most", "chemical_potentials_from_elements_at_0_K_eV": {"Mg": -1.97, "In": -0.98}, "in_equilibrium_with": ["solid MgAl₂Te₄ (structure by analogy)", "solid MgTe from the Materials Project", "solid MgTe₂ from the Materials Project"]}, "opposite_growth": {"chemical_potentials_from_elements_at_0_K_eV": {"Mg": -1.81, "In": -0.52}, "in_equilibrium_with": ["solid MgAl₂Te₄ (structure by analogy)", "solid InTe (structure by analogy)", "solid In₇Te₁₀ from the Materials Project"], "adds_to_formation_energy_eV": 0.3}, "unpaired_electrons": {"0": 1, "-1": 0}, "capture_of_a_carrier": {"charge_before": 0, "captures": "electron", "zero_phonon_line_eV": 1.72, "relaxation_energy_eV": 0.45, "mean_phonon_energy_meV": 20, "huang_rhys_factor": 21.8, "classical_barrier_to_nonradiative_capture_eV": 0.91, "emission_peak_if_radiative_eV": 1.28, "emission_width_at_300_K_eV": 0.37}}, "ground_state": {"method": "r²SCAN+rVV10", "program": "our DFT code", "energy_above_hull_meV_per_atom": 0, "magnetic_order": "none"}, "notes_on_the_results": {"notes": ["Aligned by the mean electrostatic potential, HSE06's valence-band top lies 0.25 eV below r²SCAN+rVV10's, and its conduction-band bottom 0.18 eV above r²SCAN+rVV10's, whose gap is 1.75 eV with the supercell's settings. These values leave out spin–orbit coupling, which narrows the ground state's gap by 0.24 eV. Unless it is said below, a deep level stays put while those edges move, so its depth changes by that edge's shift.", "At the level (0/−1) the hole is localised on a pair of Te that were 4.75 Å apart. Its energy is taken from the orbital that it empties, in the distorted cell with that orbital filled, since r²SCAN would spread it out, and moves with the valence-band top from r²SCAN to HSE06. It isn't known whether the defect can turn positive, since no starting structure put a second hole into the first one's distortion.", "At a charge of −1, it has 4 Te at 2.79 Å, where In had 4 Te at 2.81 Å. At a charge of 0 the defect has the localised hole. It is shared by two Te, which close from 4.75 to 4.15 Å and hold 40% and 37% of its orbital.", "At a charge of 0 the defect can capture an electron from the conduction-band bottom, which frees 1.72 eV. The atoms then move, by 6.4 amu^½ Å in mass-weighted distance, and give 0.45 eV to phonons, so the emission peaks at 1.28 eV. Of that relaxation, 0.06 eV is the correction for the cell's size, mostly for the ions' polarisation beyond it. The motion and its forces are only those within the cell. By the forces that set off that motion, the phonons' mean energy is 20 meV, and so the Huang–Rhys factor is 22. That makes the band 0.23 eV wide at half its height in the cold, and 0.37 eV at 300 K. The two states' parabolas cross 0.91 eV up, which is the classical barrier to capture without light. Any error in HSE06's gap passes into these energies. Stiff modes rule the phonons' mean energy, so the Huang–Rhys factor is a lower bound. In our tests in GaN, this method's emission peaks were 0.15 to 0.9 eV too low.", "With the Fermi level less than 0.77 eV below the conduction-band bottom its energy is below zero, so it would form until it had pushed the Fermi level back."]}, "run_times": {"this_property": ["Our DFT code, r²SCAN single point, 2 runs (7 atoms): 9 s (36 k-points) and 17 s (200 k-points) on 4 vCPUs (AMD EPYC).", "Our DFT code, r²SCAN single point with band energies, 2 runs (7 atoms, 36 k-points): 12 s (bands at 27 k-points) and 20 s (bands at 62 k-points) on 4 vCPUs (AMD EPYC).", "Our DFT code, HSE06 single point with band energies (7 atoms, 4×4×4 k-mesh, bands at 2 k-points): 43 s on 16 vCPUs (AMD EPYC).", "Our DFT code, r²SCAN single point with band energies (7 atoms, 75 k-points, bands at 4 k-points): 11 s on 4 vCPUs (Intel Xeon 6975P-C).", "Our DFT code, r²SCAN DFPT Γ-point phonons, permittivity and Born charges with their ground state (7 atoms, 75 k-points, 7×7×7 k-mesh for the density and further k-points of its own for the field's response): 2.9 min on 4 vCPUs (AMD EPYC).", "pydefect, finite-size charge corrections, 13 runs: 2 to 4 s each on 4 vCPUs, summing to 40 s.", "Its runs, timed or not, include those on the perfect crystal, and any on an element, but not those behind its hull of competing phases."]}}